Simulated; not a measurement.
{"material": "monolayer GaTe on Tl(0001)", "family": "contacts to monolayer semiconductors", "design": {"channel": "GaTe", "contact": "Tl", "face": null}, "system": "monolayer GaTe on Tl(0001)", "channel": "GaTe", "contact": "Tl", "contact_structure": "hcp", "contact_face": "(0001)", "method": "One unstrained sheet on a slab of the contact, relaxed in r²SCAN+rVV10 by our DFT code, with 0.1 eV of Gaussian smearing, from a structure that the learned potential PET-MAD had chosen and relaxed. The Fermi level and the electrostatic potential are from r²SCAN+rVV10 single points in our DFT code. The work of separation is from r²SCAN+rVV10 single points on the whole and its two parts, in our DFT code. The free sheet's HSE06 band edges, from our DFT code, with corrections for spin–orbit coupling and the k-mesh from r²SCAN+rVV10 in VASP 6.6.1 (our patched build), are placed by the electrostatic potential at the sheet's innermost atoms. The values are the cells' weighted mean. The sheet can shift the work function even of this contact's underside, so that is taken from a single point on each bare slab, with the contact's atoms left in place, in r²SCAN+rVV10 in our DFT code. The change in the vacuum level is counted from that bare underside too, so it includes any change that the sheet makes by moving the contact's top atoms.", "check_against_measurements": {"summary": "Against published spectra of 18 monolayers on clean conductors (such as those of Bruix et al.), hole barriers were 0.20 eV off (root mean square, and 0.64 at worst), and the change from one channel to another 0.13 eV off, while three monolayer transistors' electron barriers (Xing et al. and Liu et al.) were 0.16 to 0.63 eV under the calculated ones. The change from one contact to another is much less sure: in those spectra it was 0.23 eV off, no better than predicting no change (0.20), and in devices, mostly of thicker flakes that were calculated as one sheet, it was 0.34 eV off against 0.42, a gain that rests on one laboratory's series, with only 5 of 14 large calculated changes measured at half their size or more. One more measured contact gave no result, as its relaxation didn't settle. A later comparison, with one spectrum each of MoSSe, WSSe, PtTe₂, phosphorene, arsenene and PbI₂ (such as that of Sakano et al.), was worse: their hole barriers were 0.38 eV off (0.73 for phosphorene), and a change of channel 0.41 eV, against 0.73 for predicting none. Beyond those, only the dichalcogenides of Mo and W, PtSe₂, InSe and GaSe were compared. The other properties, the metallic compounds and most of the other contacts weren't.", "properties": {"electron barrier": {"bar": "missed, with an error of 0.23 eV in a change of contact in spectra, against 0.20 for predicting no change, though it met the bar in devices and, over all the spectra, for a change of channel", "least_change_taken_as_resolved": "0.45 eV"}, "hole barrier": {"bar": "missed, with an error of 0.23 eV in a change of contact in spectra, against 0.20 for predicting no change, though it met the bar in devices and, over all the spectra, for a change of channel", "least_change_taken_as_resolved": "0.45 eV"}}, "failed": {"a barrier's change between two contacts, against spectra": "an error in a change of 0.23 eV, against a bar of 0.40 and 0.20 for predicting no change, though it beat that against devices"}}, "limits": "This is an ideal, clean and static contact to an undoped sheet, unlike a metal that is evaporated straight onto one. The free sheet's edges are moved rigidly, which leaves out the contact's screening of the gap and the mixing of their states. Barriers read from transistors can be far lower. Only pure Fe, Co and Ni have spin, and no charge density wave is looked for, though a contact's free top layer can relax into one. A thin slab's work function and the change in its vacuum level swing with its thickness, and the sheet can settle differently on each slab. Here the two slabs' changes are 0.09 eV apart (2.6% of the work function).", "definitions": "The electron barrier is the sheet's conduction edge less the Fermi level, and the hole barrier the Fermi level less its valence edge. The spacing is between the two facing planes of atoms. The work of separation parts the two without letting either relax.", "free_sheet": {"structure": "GaSe type", "lattice_A": [4.064, 4.064], "ionisation_energy_eV": 5.626, "electron_affinity_eV": 3.504}, "values": {"electron_barrier_eV": 0.358, "hole_barrier_eV": 1.764, "work_function_of_slab_underside_eV": 3.536, "vacuum_level_change_on_adding_sheet_eV": 0.347, "rigid_work_of_separation_J_per_m2": 0.387, "spacing_between_outer_planes_A": 3.297}, "cells": [{"contact_thickness": "4 planes", "contact_strains": [0.0033, 0.0033], "area_A2": 42.91, "weight": 0.5, "values": {"electron_barrier_eV": 0.373, "hole_barrier_eV": 1.75, "work_function_of_slab_underside_eV": 3.501, "vacuum_level_change_on_adding_sheet_eV": 0.392, "rigid_work_of_separation_J_per_m2": 0.361, "spacing_between_outer_planes_A": 3.345}, "largest_force_eV_per_A": 0.025, "structure_from_learned_potential": {"cell_A": [[-0.0, 7.039, 0.0], [-6.096, -3.519, 0.0], [0.0, 0.0, 30.678]], "symbols": ["Ga", "Ga", "Te", "Te", "Ga", "Ga", "Te", "Te", "Ga", "Ga", "Te", "Te", "Tl", "Tl", "Tl", "Tl", "Tl", "Tl", "Tl", "Tl", "Tl", "Tl", "Tl", "Tl", "Tl", "Tl", "Tl", "Tl"], "positions_A": [[-5.743, 3.558, 22.418], [-5.747, 3.554, 19.99], [-5.74, 5.906, 23.676], [-5.736, 5.893, 18.688], [-1.673, 3.559, 22.405], [-1.672, 3.554, 19.979], [-1.678, 5.901, 23.678], [-1.672, 5.901, 18.684], [-3.707, 7.073, 22.407], [-3.708, 7.07, 19.981], [-3.705, 9.421, 23.669], [-3.713, 9.422, 18.701], [0.001, 3.561, 15.305], [-3.001, 1.711, 15.291], [0.012, -0.006, 15.346], [-3.086, -1.799, 15.334], [-5.08, -1.76, 12.496], [-2.032, 0.0, 12.496], [-5.08, 1.76, 12.496], [-2.032, 3.519, 12.496], [0.0, 3.519, 9.784], [-3.048, 1.76, 9.784], [0.0, 0.0, 9.784], [-3.048, -1.76, 9.784], [-5.08, -1.76, 7.0], [-2.032, 0.0, 7.0], [-5.08, 1.76, 7.0], [-2.032, 3.519, 7.0]]}, "structure_after_dft": {"cell_A": [[-0.0, 7.039, 0.0], [-6.096, -3.519, 0.0], [0.0, 0.0, 30.678]], "symbols": ["Ga", "Ga", "Te", "Te", "Ga", "Ga", "Te", "Te", "Ga", "Ga", "Te", "Te", "Tl", "Tl", "Tl", "Tl", "Tl", "Tl", "Tl", "Tl", "Tl", "Tl", "Tl", "Tl", "Tl", "Tl", "Tl", "Tl"], "positions_A": [[-5.733, 3.567, 22.327], [-5.731, 3.571, 19.894], [-5.729, 5.917, 23.58], [-5.725, 5.911, 18.603], [-1.665, 3.57, 22.317], [-1.658, 3.574, 19.882], [-1.67, 5.913, 23.585], [-1.659, 5.918, 18.594], [-3.696, 7.084, 22.313], [-3.691, 7.088, 19.877], [-3.696, 9.431, 23.575], [-3.699, 9.44, 18.612], [0.022, 3.562, 15.243], [-2.981, 1.712, 15.214], [0.048, 0.005, 15.318], [-3.059, -1.782, 15.256], [-5.08, -1.76, 12.519], [-2.032, 0.0, 12.519], [-5.08, 1.76, 12.519], [-2.032, 3.519, 12.519], [0.0, 3.519, 9.931], [-3.048, 1.76, 9.931], [0.0, 0.0, 9.931], [-3.048, -1.76, 9.931], [-5.08, -1.76, 7.202], [-2.032, 0.0, 7.202], [-5.08, 1.76, 7.202], [-2.032, 3.519, 7.202]]}}, {"contact_thickness": "5 planes", "contact_strains": [0.0033, 0.0033], "area_A2": 42.91, "weight": 0.5, "values": {"electron_barrier_eV": 0.343, "hole_barrier_eV": 1.779, "work_function_of_slab_underside_eV": 3.571, "vacuum_level_change_on_adding_sheet_eV": 0.301, "rigid_work_of_separation_J_per_m2": 0.413, "spacing_between_outer_planes_A": 3.25}, "largest_force_eV_per_A": 0.009, "structure_from_learned_potential": {"cell_A": [[-0.0, 7.039, 0.0], [-6.096, -3.519, 0.0], [0.0, 0.0, 33.46]], "symbols": ["Ga", "Ga", "Te", "Te", "Ga", "Ga", "Te", "Te", "Ga", "Ga", "Te", "Te", "Tl", "Tl", "Tl", "Tl", "Tl", "Tl", "Tl", "Tl", "Tl", "Tl", "Tl", "Tl", "Tl", "Tl", "Tl", "Tl", "Tl", "Tl", "Tl", "Tl"], "positions_A": [[-4.084, 5.807, 25.195], [-4.082, 5.801, 22.769], [-4.084, 8.152, 26.459], [-4.087, 8.146, 21.478], [-0.021, 5.805, 25.195], [-0.021, 5.805, 22.77], [-0.021, 8.152, 26.457], [-0.02, 8.152, 21.479], [-2.053, 9.326, 25.194], [-2.057, 9.321, 22.769], [-2.053, 11.671, 26.46], [-2.048, 11.666, 21.477], [-0.041, 3.46, 18.23], [-3.04, 1.733, 18.073], [-0.031, -0.108, 18.081], [-3.124, -1.785, 18.076], [-5.08, -1.76, 15.287], [-2.032, 0.0, 15.287], [-5.08, 1.76, 15.287], [-2.032, 3.519, 15.287], [0.0, 3.519, 12.537], [-3.048, 1.76, 12.537], [0.0, 0.0, 12.537], [-3.048, -1.76, 12.537], [-5.08, -1.76, 9.796], [-2.032, 0.0, 9.796], [-5.08, 1.76, 9.796], [-2.032, 3.519, 9.796], [0.0, 3.519, 7.0], [-3.048, 1.76, 7.0], [0.0, 0.0, 7.0], [-3.048, -1.76, 7.0]]}, "structure_after_dft": {"cell_A": [[-0.0, 7.039, 0.0], [-6.096, -3.519, 0.0], [0.0, 0.0, 33.46]], "symbols": ["Ga", "Ga", "Te", "Te", "Ga", "Ga", "Te", "Te", "Ga", "Ga", "Te", "Te", "Tl", "Tl", "Tl", "Tl", "Tl", "Tl", "Tl", "Tl", "Tl", "Tl", "Tl", "Tl", "Tl", "Tl", "Tl", "Tl", "Tl", "Tl", "Tl", "Tl"], "positions_A": [[-4.085, 5.805, 25.014], [-4.079, 5.801, 22.576], [-4.085, 8.15, 26.274], [-4.088, 8.148, 21.288], [-0.021, 5.802, 25.014], [-0.02, 5.808, 22.576], [-0.02, 8.149, 26.273], [-0.02, 8.154, 21.29], [-2.052, 9.323, 25.014], [-2.058, 9.32, 22.576], [-2.054, 11.669, 26.274], [-2.049, 11.667, 21.289], [-0.015, 3.495, 18.068], [-3.04, 1.757, 18.03], [-0.013, -0.053, 18.026], [-3.089, -1.77, 18.033], [-5.08, -1.76, 15.241], [-2.032, 0.0, 15.241], [-5.08, 1.76, 15.241], [-2.032, 3.519, 15.241], [0.0, 3.519, 12.634], [-3.048, 1.76, 12.634], [0.0, 0.0, 12.634], [-3.048, -1.76, 12.634], [-5.08, -1.76, 10.064], [-2.032, 0.0, 10.064], [-5.08, 1.76, 10.064], [-2.032, 3.519, 10.064], [0.0, 3.519, 7.33], [-3.048, 1.76, 7.33], [0.0, 0.0, 7.33], [-3.048, -1.76, 7.33]]}}], "run_times": ["starting structure from the learned potential PET-MAD, 2 runs (28 to 32 atoms): 17 to 22 s each on 16 vCPUs (AMD EPYC, Intel Xeon).", "r²SCAN+rVV10 relaxation in our DFT code, 2 runs (28 to 32 atoms): 130 to 145 s each on 16 vCPUs (AMD EPYC).", "r²SCAN+rVV10 single point in our DFT code, 2 runs (28 to 32 atoms): 83 to 136 s each on 16 vCPUs (AMD EPYC, Intel Xeon).", "r²SCAN+rVV10 single points on the whole and its two parts in our DFT code, 2 runs (28 to 32 atoms): 51 to 96 s each on 16 vCPUs (AMD EPYC, Intel Xeon).", "single point in r²SCAN+rVV10, in our DFT code, 2 runs (16 to 20 atoms): 32 to 38 s each on 8 vCPUs (AMD EPYC)."]}